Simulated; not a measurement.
{"material": "amorphous Hf₇₀Y₃₀ oxynitride with 40% N", "nominal_atomic_percent": {"Hf": 27.54, "N": 24.26, "O": 36.39, "Y": 11.8}, "how_its_cells_were_made": "The learned potential PET-MAD-S 1.6 cooled 6 melts of about 100 atoms (starting temperature 4400 to 4500 K) at 97 to 290 K/ps, with its pressure corrected to DFT's, to 45% of their starting temperature, and then to 300 K in a few ps. VASP, in r²SCAN+rVV10 without spin, then relaxed each glass's atoms and volume at 0 K. Springs kept the hot anions from pairing. So fast a quench leaves more disorder than a real glass has, and the composition may really crystallise or unmix.", "cell": "Number 4 of 6. One cell's values scatter about the glass's.", "atoms_in_the_cell": {"Hf": 27, "N": 24, "O": 36, "Y": 12}, "structure": {"method": "A learned potential's quench, last relaxed in r²SCAN+rVV10 by our DFT code.", "cubic_cell_side_angstrom": 10.984, "positions_angstrom": {"Hf": [[9.77, 0.76, 3.25], [2.25, 0.31, 3.66], [2.29, 3.39, 5.62], [6.47, 1.02, 3.22], [6.39, 3.55, 6.08], [0.43, 4.53, 8.01], [8.24, 0.46, 0.13], [0.06, 2.31, 10.74], [2.04, 8.0, 9.69], [7.94, 10.1, 7.65], [10.22, 7.38, 7.68], [9.61, 4.13, 5.3], [5.55, 2.85, 0.69], [5.71, 1.33, 9.09], [7.7, 9.46, 4.56], [5.47, 6.02, 0.68], [10.18, 9.13, 1.46], [8.48, 7.05, 2.97], [10.87, 10.36, 9.46], [8.04, 8.02, 10.31], [6.84, 7.25, 6.67], [0.77, 3.38, 2.74], [2.74, 2.19, 8.64], [9.47, 2.07, 7.76], [4.35, 3.1, 3.44], [2.71, 8.03, 1.73], [4.85, 9.24, 9.23]], "N": [[6.38, 5.36, 7.31], [6.05, 9.99, 3.46], [2.45, 2.37, 3.75], [0.35, 8.81, 10.64], [9.93, 2.78, 3.6], [7.11, 7.43, 4.58], [4.44, 4.42, 1.72], [10.49, 5.79, 6.47], [4.24, 0.04, 8.44], [4.14, 4.34, 5.05], [3.56, 9.21, 10.84], [9.27, 8.97, 3.33], [10.28, 0.28, 1.05], [8.28, 3.35, 6.82], [8.78, 6.69, 8.91], [9.12, 7.29, 0.94], [0.43, 0.14, 4.36], [4.69, 7.51, 2.25], [5.59, 1.96, 4.79], [4.88, 1.1, 1.73], [1.39, 0.86, 9.47], [2.28, 6.71, 0.19], [0.09, 2.87, 6.72], [4.11, 2.37, 10.2]], "O": [[3.63, 7.83, 8.38], [1.42, 3.55, 9.7], [0.91, 4.42, 4.6], [1.58, 2.25, 1.16], [7.42, 0.99, 7.94], [8.85, 9.72, 9.46], [3.16, 10.38, 5.18], [0.7, 6.41, 8.92], [9.71, 5.6, 3.5], [8.21, 0.48, 4.46], [4.45, 5.4, 9.97], [7.97, 9.61, 0.92], [0.59, 7.74, 2.15], [7.01, 5.88, 2.22], [5.17, 2.54, 7.52], [6.69, 8.52, 8.36], [2.48, 4.25, 7.54], [6.42, 9.9, 6.25], [9.91, 3.65, 9.13], [8.77, 8.53, 6.57], [2.61, 1.6, 6.64], [7.55, 4.43, 4.58], [9.89, 0.06, 7.35], [7.07, 2.11, 10.47], [0.64, 9.11, 7.92], [9.61, 1.2, 9.73], [6.38, 3.11, 2.6], [6.26, 10.58, 10.22], [6.12, 7.76, 10.77], [2.56, 7.69, 3.9], [10.31, 3.79, 0.96], [1.33, 5.15, 2.1], [6.88, 4.62, 0.05], [8.07, 1.38, 1.92], [2.5, 10.1, 2.12], [4.91, 7.2, 6.05]], "Y": [[4.43, 8.64, 4.49], [4.74, 0.54, 6.26], [4.2, 5.74, 7.75], [7.81, 4.68, 8.98], [5.58, 5.88, 3.88], [0.03, 6.21, 0.48], [0.78, 6.54, 4.0], [5.66, 9.46, 1.32], [2.79, 4.5, 0.25], [3.02, 0.45, 0.34], [8.34, 3.91, 2.26], [0.97, 10.97, 6.5]]}}, "density": {"method": "The volume that VASP's r²SCAN+rVV10 gave after the learned potential's quench.", "known_error": "It was 4% from the measured density (root mean square) in 45 oxide glasses and dense films.", "g_per_cm3": 8.52}, "thermal_conductivity": {"method": "Calculated by the harmonic theory of Allen and Feldman, in r²SCAN+rVV10 without spin, by our plane-wave PAW DFT code. That relaxed the cell's atoms again at its volume, to 0.003 eV/Å, and found its force constants by perturbation theory, at 500 eV and Γ. They were interpolated to 4×4×4 wavevectors, with the long-ranged forces of the Born charges. A mode's diffusivity sums its couplings to the others by the heat flux, and we gave that sum's delta function a Gaussian's standard deviation of 1.1 meV, which is four spacings of the lower half of the modes. The modes have Bose–Einstein statistics, and the structure is frozen at every temperature. Anharmonicity, the long free paths of sound waves, any electrons' heat and a film's interfaces are left out.", "known_error": "It usually reads low, and it failed its check on films. For about 55 bulk oxide glasses at room temperature, it gave a median 0.8 of the measured value, and 0.65 to 1.1 for eight in ten. About a quarter of those were measured as diffusivities, which we multiplied by our own heat capacities. For 19 oxide and nitride films the median was 0.8 too, but that range was 0.5 to 1.6, and it predicted the changes between one laboratory's films no better than assuming none. In–Zn and In–Ga–Zn oxides read 0.45 to 0.75, and no oxide of Hf or Zr could be checked. Other temperatures are nearly unchecked, and the cold values can be much lower still, as Si₃N₄'s was at 100 K.", "at_300_k_w_per_m_k": 0.821, "along_x_y_and_z_at_300_k_w_per_m_k": [0.804, 0.822, 0.838], "by_temperature_w_per_m_k": {"100 K": 0.428, "150 K": 0.574, "200 K": 0.684, "250 K": 0.764, "300 K": 0.821, "400 K": 0.892, "500 K": 0.931, "600 K": 0.955}}, "dielectric_response": {"method": "Perturbation theory in r²SCAN+rVV10 by our DFT code, on a shifted 2×2×2 mesh, with the ions' part from the harmonic modes at Γ. One soft mode can dominate that part in a cell.", "known_error": "These weren't themselves checked against measurements. In 356 oxide cells both constants were a median 2% above those of a method in VASP, whose static constant erred by about 25% against measured oxides. That one was 1.6 to 1.8 times too high for five of nine films with much La or Zr, and only 0.4 to 0.6 of the four highest measured constants, those of Nb₂O₅, SrTa₂O₆, LaLuO₃ and a bismuth borate.", "electronic_dielectric_constant": 5.51, "static_dielectric_constant": 29.0, "mean_born_charges_e": {"Hf": 4.7, "N": -3.23, "O": -2.65, "Y": 3.85}}, "notes_on_the_results": {"remarks": ["1 of the 6 melts showed Bragg peaks at first, and ended amorphous only when cooled again, faster."]}, "run_times": ["r²SCAN+rVV10 relaxation, perturbation theory with a field and Allen–Feldman sums in our DFT code (99 atoms): 810 s on 16 vCPUs (AMD EPYC)."]}